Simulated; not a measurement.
{"formula": "LaMg4Pd2", "space_group": "P4_2/mnm", "property": "orbital make-up of the electronic states", "method": {"name": "r²SCAN, with Löwdin's projections of the states", "program": "our DFT code", "known_error": "In our tests on 61 crystals, our DFT code and VASP agreed within 0.05 eV on a centre and 1 point on a share nine times in ten, but another choice of orbitals often changes a share by 10 to 60% of itself, and typically moves a centre by 0.1 eV, or by 0.3 for an early metal's d and 0.7 for a metal's p."}, "notes": ["Our DFT code projects the states on free atoms' orbitals, made orthogonal by Löwdin's method, and our own script averages over energy, so counts and shares are approximate.", "A shell's centre is the mean energy of the middle 80% of its filled states, over all its element's atoms, and its marks are the means around their 10% and 90% points. Its count includes its share of the bonds, so a formally empty shell has one too.", "Energies are from the Fermi level, and states are counted down to −12 eV, or −17 for La 5d. A shell may have gaps between its marks, so its centre is a mean and needn't be a level. Weight in a distant band can pull a mark far out, and the centre too.", "Densities of states are of both spins, and are converged to about 5%, except beside narrow peaks and in dips. Those at the Fermi level are averaged over about 0.1 eV, so beside a steep edge they take in its tail.", "The d shell of La is wide enough to take in part of the neighbours' states, so its weight in the filled states and at the Fermi level can be too high.", "The f shell of La is empty in the free atom, so its count is mixed in from other states, and its weight in the filled states and at the Fermi level depends much on the projection."], "caution": "Some of these results are doubtful; see the notes after them.", "values": {"filled_shells": {"La 5d": {"electrons_per_atom": 2.4, "centre_eV": -2.03, "lower_mark_eV": -4.2, "upper_mark_eV": -0.2}, "La 4f": {"electrons_per_atom": 0.2, "centre_eV": -1.75, "lower_mark_eV": -3.5, "upper_mark_eV": -0.2}, "Pd 4d": {"electrons_per_atom": 9.6, "centre_eV": -3.22, "lower_mark_eV": -3.9, "upper_mark_eV": -2.6}}, "states_at_the_fermi_level_per_eV_per_atom": 0.5, "mean_states_per_eV_per_atom_in_ranges_from_the_fermi_level": {"−1.5 to 0 eV": 0.42, "−0.3 to 0 eV": 0.54, "0 to 0.3 eV": 0.48, "0 to 1.5 eV": 0.56}, "shares_at_the_fermi_level_percent": {"La 5d": 37, "Pd 4d": 7, "La 4f": 3, "the rest": 54}, "states_at_the_fermi_level_per_eV_per_atom_of_its_element": {"La 5d": 1.29, "La 4f": 0.094, "Pd 4d": 0.12}}, "structure": {"cell": {"a": 8.128, "c": 4.525}, "sites": [["La", "2a", 0, 0, 0], ["Mg", "8i", 0.1628, 0.5852, 0], ["Pd", "4f", 0.2628, 0.2628, 0]], "relaxed_in": "r²SCAN", "starting_structure": "a calculated one from the Alexandria database"}, "ground_state": {"method": "r²SCAN", "program": "our DFT code", "energy_above_hull_meV_per_atom": 7, "magnetic_order": "none"}, "notes_on_the_results": {"notes": ["Within 1.5 eV of the Fermi level the density of states, per eV and atom and averaged over about 0.1 eV, is highest (0.72) at +0.90 eV. Within 1.5 eV of the Fermi level it is lowest (0.32) at the lower end of that range.", "The rest of the states lies in shells that aren't named, such as most elements' outer s, or in no orbital, as between the atoms. At the Fermi level it is so large that the named shells are a poor description. Most metals' empty p shells aren't projected on, so their neighbours' counts and shares take in part of that weight."]}, "run_times": {"this_property": ["Our DFT code, r²SCAN single point with density of states (14 atoms, 200 k-points, 960-point k-mesh for the density of states): 27 s on 16 vCPUs (AMD EPYC)."]}}